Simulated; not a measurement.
{"formula": "Zr2VNi9", "space_group": "P4/mmm", "property": "orbital make-up of the electronic states", "method": {"name": "r²SCAN, with Löwdin's projections of the states", "program": "our DFT code", "known_error": "In our tests on 61 crystals, our DFT code and VASP agreed within 0.05 eV on a centre and 1 point on a share nine times in ten, but another choice of orbitals often changes a share by 10 to 60% of itself, and typically moves a centre by 0.1 eV, or by 0.3 for an early metal's d and 0.7 for a metal's p."}, "notes": ["Our DFT code projects the states on free atoms' orbitals, made orthogonal by Löwdin's method, and our own script averages over energy, so counts and shares are approximate.", "A shell's centre is the mean energy of the middle 80% of its filled states, over all its element's atoms, and its marks are the means around their 10% and 90% points. Its count includes its share of the bonds, so a formally empty shell has one too.", "Energies are from the Fermi level, and states are counted down to −12 eV, or −17 for Zr 4d and V 3d. A shell may have gaps between its marks, so its centre is a mean and needn't be a level. Weight in a distant band can pull a mark far out, and the centre too.", "Densities of states are of both spins, and are converged to about 5%, except beside narrow peaks and in dips. Those at the Fermi level are averaged over about 0.1 eV, so beside a steep edge they take in its tail.", "The rest of the states lies in shells that aren't named, such as most elements' outer s, or in no orbital, as between the atoms. Most metals' empty p shells aren't projected on, so their neighbours' counts and shares take in part of that weight.", "The remaining notes are on the crystal's structure and ground state.", "r²SCAN can give a metal moments that are too large, or that the real one lacks, and can choose the wrong order."], "caution": "The crystal's structure or ground state is in some doubt; see the notes after the results.", "structure": {"cell": {"a": 3.665, "c": 10.929}, "sites": [["Zr", "2g", 0, 0, 0.3274], ["V", "1a", 0, 0, 0], ["Ni", "1c", 0.5, 0.5, 0], ["Ni", "2e", 0, 0.5, 0.5], ["Ni", "2h", 0.5, 0.5, 0.3281], ["Ni", "4i", 0, 0.5, 0.1554]], "relaxed_in": "r²SCAN", "starting_structure": "a calculated one from the Alexandria database"}, "values": {"filled_shells": {"Zr 4d": {"electrons_per_atom": 3.3, "centre_eV": -3.67, "lower_mark_eV": -5.3, "upper_mark_eV": -1.6}, "V 3d": {"electrons_per_atom": 3.9, "centre_eV": -2.63, "lower_mark_eV": -4.8, "upper_mark_eV": -0.3}, "Ni 3d": {"electrons_per_atom": 8.8, "centre_eV": -2.52, "lower_mark_eV": -4.1, "upper_mark_eV": -1.2}}, "states_at_the_fermi_level_per_eV_per_atom": 0.35, "mean_states_per_eV_per_atom_in_ranges_from_the_fermi_level": {"−1.5 to 0 eV": 0.87, "−0.3 to 0 eV": 0.31, "0 to 0.3 eV": 0.43, "0 to 1.5 eV": 1.09}, "shares_at_the_fermi_level_percent": {"V 3d": 42, "Ni 3d": 41, "Zr 4d": 4, "the rest": 13}, "states_at_the_fermi_level_per_eV_per_atom_of_its_element": {"Zr 4d": 0.092, "V 3d": 1.77, "Ni 3d": 0.19}}, "ground_state": {"method": "r²SCAN", "program": "our DFT code", "energy_above_hull_meV_per_atom": 68, "magnetic_order": "ferromagnetic", "kind_of_order_is_decided_in_this_method": false}, "notes_on_the_results": {"notes": ["Within 1.5 eV of the Fermi level the density of states, per eV and atom and averaged over about 0.1 eV, is highest (2.07) at +0.75 eV. It stays above half of that from +0.48 to +1.18 eV. Within 1.5 eV of the Fermi level it is lowest (0.17) at −0.45 eV.", "The remaining notes are on the crystal's structure and ground state.", "The magnetic order is undecided, since the lowest states are too close to rank with confidence."]}, "run_times": {"this_property": ["Our DFT code, r²SCAN single point with density of states (12 atoms, 400 k-points, 1,944-point k-mesh for the density of states, spin-polarised): 1.7 min on 16 vCPUs (Intel Xeon)."]}}